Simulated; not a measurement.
{"formula": "Cs6Ho21S34Cl", "space_group": "C2/m", "property": "band gap under pressure", "method": {"name": "r²SCAN+rVV10, from cells of slightly less and more volume with the shape and atoms relaxed, at 0 K", "program": "our DFT code", "known_error": "In our tests of r²SCAN on nine mostly stiff crystals without moments, the gap's dE/d ln V was on average 1.0 eV from the measured one and its dE/dP 7 meV per GPa, though a soft crystal's error per GPa can be many times that; none of those tests used our PAW files with 4f in the core."}, "notes": ["With 4f held in the core, the band edges are those of the other electrons, and the real crystal may have a 4f level between them.", "The remaining notes are on the crystal's structure and ground state.", "Ho is calculated as trivalent, with its 4f electrons held in the core, so their moment and levels are left out. Its PAW file is pslibrary's, regenerated with an added f projector that was set by agreement with VASP.", "The gap in r²SCAN+rVV10 is usually too narrow, but the 4f levels that are left out, above all Pr's and Tb's, can really lie inside a wide gap, and make the real one narrower still."], "structure": {"cell": {"a": 17.046, "b": 19.401, "c": 12.917, "beta": 128.68}, "sites": [["Cs", "4i", 0.269, 0, 0.4162], ["Cs", "8j", 0.0719, 0.3773, 0.7294], ["Ho", "2a", 0, 0, 0], ["Ho", "4g", 0, 0.1987, 0], ["Ho", "4g", 0, 0.4004, 0], ["Ho", "4h", 0, 0.1002, 0.5], ["Ho", "4i", 0.2569, 0, 0.7429], ["Ho", "8j", 0.1279, 0.2006, 0.3766], ["Ho", "8j", 0.1368, 0.1019, 0.8933], ["Ho", "8j", 0.2456, 0.2088, 0.7511], ["S", "4i", 0.0736, 0, 0.6922], ["S", "4i", 0.1842, 0, 0.061], ["S", "4i", 0.4417, 0, 0.8194], ["S", "8j", 0.0512, 0.1004, 0.1817], ["S", "8j", 0.0607, 0.1938, 0.6889], ["S", "8j", 0.0699, 0.2972, 0.1862], ["S", "8j", 0.183, 0.1041, 0.5632], ["S", "8j", 0.1841, 0.8015, 0.0631], ["S", "8j", 0.1886, 0.2987, 0.5579], ["S", "8j", 0.1894, 0.3999, 0.0763], ["Cl", "2d", 0, 0.5, 0.5]], "relaxed_in": "r²SCAN+rVV10", "starting_structure": "a measured one from the Crystallography Open Database"}, "values": {"gap_slope_with_pressure_meV_per_GPa": -70.9, "gap_slope_with_log_volume_eV": 3.51, "least_direct_gap_slope_with_log_volume_eV": 3.61, "hydrostatic_bulk_modulus_GPa": 49.5}, "ground_state": {"method": "r²SCAN+rVV10", "program": "our DFT code", "energy_above_hull_meV_per_atom": 0, "band_gap_eV": 2.2, "magnetic_order_without_4f_moments": "none"}, "notes_on_the_results": {"notes": ["With 2% less and more volume (steps of 0.02 in ln V), and the shape and atoms relaxed, the pressure changes by +1.03 and −0.95 GPa, which is a bulk modulus of 49.5 GPa. Each 1% of volume changes a by 0.35%, b by 0.33% and c by 0.34%, and the angles too.", "The r²SCAN+rVV10 gap changes by −72 meV when squeezed and by +69 meV when stretched, so dE/d ln V is 3.51 eV and dE/dP is −70.9 meV per GPa.", "The least direct gap changes by −74 meV when squeezed and by +71 meV when stretched, so its dE/d ln V is 3.61 eV and its dE/dP is −73.0 meV per GPa."]}, "run_times": {"this_property": ["Our DFT code, r²SCAN+rVV10 relaxation in a fixed cell, 7 runs (62 atoms, 3×3×3 k-mesh): from 71 s (3 steps) to 4.0 min (4 steps) on 16 vCPUs (Intel Xeon), summing to 18 min.", "Our DFT code, r²SCAN+rVV10 single point with band energies, 3 runs (62 atoms, 8 k-points): from 54 s (bands at 14 k-points) to 62 s (bands at 18 k-points) on 16 vCPUs (Intel Xeon), summing to 2.9 min.", "Together these used 5.7 vCPU-hours."]}}